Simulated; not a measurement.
{"formula": "Mg6AuZn", "space_group": "I4/mmm", "property": "optical response and colour of a metal", "method": {"name": "r²SCAN", "program": "dft", "known_error": "In our tests on 21 metals, its reflectance near 633 nm missed the measured one by 4 percentage points in the median, but by 19 to 28 in copper, TiN and AuAl₂, and in an earlier test by 38 in VN."}, "notes": ["The spectrum is that of independent particles, without local fields or spin–orbit coupling. The free electrons' damping isn't calculated, but taken as 0.1 eV. The transitions between bands are smeared by 0.1 eV, and their lifetimes, which would smooth peaks and dips, are left out.", "A reflectance is a flat surface's at normal incidence, and the colour is that of its mirror reflection in daylight. They and ε are means over polarisations. The film is free-standing and has that mean ε, and the sunlight is AM1.5G. The sphere is far smaller than the wavelength, and a value for a range is a mean over photon energy.", "The lowest plasmon is taken as the first energy at which ε₁ rises through zero with an ε₂ under 2, or under 5 if that zero is sharp. The strongest peak of energy loss can lie far higher. Over 8 eV ε₁ often grazes zero, so the plasmon can be many eV wide, and another zero could have counted. Its energy hasn't been tested against measurement."], "structure": {"cell": {"a": 4.676, "c": 14.548}, "sites": [["Mg", "4e", 0, 0, 0.2501], ["Mg", "8g", 0, 0.5, 0.1074], ["Au", "2a", 0, 0, 0], ["Zn", "2b", 0, 0, 0.5]], "relaxed_in": "r²SCAN", "starting_structure": "a calculated one from the Alexandria database"}, "values": {"unscreened_plasma_energy_of_free_electrons_eV": 7.43, "least_unscreened_plasma_energy_over_polarisations_eV": 7.19, "polarisation_of_plasmon_and_onset": "none, as they are those of the mean ε", "lowest_plasmon_eV": 10.97, "interband_onset_eV": null, "reflectance_percent": {"450 nm": 87, "550 nm": 85, "633 nm": 86, "650 nm": 87}, "permittivity_at_633_nm": {"ε1": -30, "ε2": 14}, "interband_ε2": {"0.5 eV": 50, "0.75 eV": 59, "1 eV": 65, "1.25 eV": 52, "1.5 eV": 30, "2 eV": 13, "3 eV": 3.6, "5 eV": 1.1}, "plasmonic_quality_−ε1/ε2_at_633_nm": 2.1, "colour_CIELAB": {"L*": 94, "a*": 0, "b*": -1, "C*": 1}, "sunlight_absorbed_by_an_opaque_piece_percent": 14, "daylight_through_a_10_nm_film_percent": 21, "width_of_hyperbolic_range_eV": 0.0, "absorption_of_a_small_sphere_in_water_um2_per_um3": {"400 to 700 nm": 6.4, "700 to 1350 nm": 1.5}, "mean_interband_ε2_from_800_to_2500_nm": 53}, "ground_state": {"method": "r²SCAN", "program": "dft", "energy_above_hull_meV_per_atom": 72, "magnetic_order": "none"}, "notes_on_the_results": {"notes": ["The free electrons' plasma energy is 7.43 eV (7.5 across c and 7.2 along c). With the transitions between bands, the lowest plasmon lies at 10.97 eV, where the mean ε₁ rises through zero and ε₂, with the free electrons' part, is 0.56.", "Up to 8 eV, the mean ε₂ of the transitions between bands has a local peak of 69 at 0.9 eV. It is already over 1 at 0.3 eV, the lowest energy that is looked at, so no onset is given. A clear window, in which it stays under 1 just above the plasmon, is looked for only where the plasmon lies under 5 eV.", "The absorption of a small sphere of it in water has no strong, clear peak between 0.5 and 5 eV, but rises to 496 μm² per μm³ by 5 eV. The sphere's plasmon needs ε₁ near −3.5 and a small ε₂."]}, "run_times": {"this_property": ["r²SCAN single point with independent-particle optics (8 atoms, 400 k-points, 200-point k-mesh for the optics, 95 bands, k·p interpolation between the k-points): 29 s on 4 vCPUs (AMD EPYC)."]}}